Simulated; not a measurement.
{"title": "A matched pair for the selective deposition of Mo: MoO₂(acac)₂, with no inhibitor, on Mo(110) and on TiO₂", "precursor": "MoO₂(acac)₂ [bis(acetylacetonato)dioxomolybdenum]", "co-reactant": "H₂ [hydrogen]", "series": ["Selective deposition: each precursor, with no inhibitor, on two surfaces. The first is bare Mo(110), and the second is amorphous TiO₂ with 4.1 OH per nm²", "Selective deposition: MoO₂(acac)₂ [bis(acetylacetonato)dioxomolybdenum], with no inhibitor, on two surfaces. The first is bare Mo(110), and the second is each member in turn"], "method": "Plane-wave PAW DFT, on periodic slabs. Learned potentials quenched any glass and proposed the poses and paths, and r²SCAN+rVV10 refined the lowest, so it gives the structures, bond lengths and charges. The other functionals' energies are single points on those structures, with hybrids only where the slab has a gap. A lower pose or path may exist, and only a few sorts of first reaction were searched.", "known_errors": "Such calculations failed our test of whether they predict a measured selectivity. A kinetic rule, which we fixed beforehand, turned their energies into a call of growth on one surface, on the other, or with no selectivity. It was right for 22 of 50 published cases (44%), where always saying “no selectivity” is right for 25. Of the 25 selective cases it got 6 and had 3 backwards, and it called 9 of the other 25 selective. Where all the functionals agreed it was right for 19 of 38. On 24 further cases it got 11, as does that same guess. This tests the slabs, the energies and that rule together, and says nothing of any one energy's accuracy. The simpler comparisons of rates that are given here weren't tested themselves, and neither they nor the methods' agreement should be read as a forecast of whether or where a film grows. Each surface is one small, ideal patch, which is taken to stay as it is. A rate is that of the most reactive site that was found, however scarce, so a face with few such sites can seem as reactive as one with many. Steps, grain boundaries, dirt, later reactions, the precursor's decomposition in the gas and the growth of nuclei are left out, so a ratio of first steps' rates isn't a film's selectivity. This method's transition states missed our check against measurements: r²SCAN+rVV10 put 18 of 19, mostly of small molecules on silicon and metals, lower against the gas than experiments do, and was off by 0.38 eV on average (76% of their mean size, or 3.7 decades in a rate at 250 °C), and rev-vdW-DF2 by 0.30 eV (59%). A second check judged r²SCAN+rVV10's mean errors by pass marks that we fixed beforehand. Its measurements are mostly of small molecules, and its desorptions mostly of weakly bound ones, near 200 K. The 55 free-energy barriers to desorption from metals were 22% off, mostly too high, which passes, but is no better than guessing one value for all (rev-vdW-DF2 was 30% off, mostly too low, and misses). Without Au and Ag r²SCAN+rVV10's error is 32%, which would miss. The 31 on bare oxides and graphite were 18% off, which passes (rev-vdW-DF2 was 29% off, and misses). The 20 prefactors of desorption were 1.5 decades off, mostly too high, which only just passes, but is no better than guessing one value for all. The 16 free-energy barriers to a first reaction on metals were 26% off, mostly too low, which misses (rev-vdW-DF2 was 26% off, mostly too low, and misses). The 14 free-energy barriers to a layer's decomposition on metals were 51% off, mostly too high, which misses, and is no better than guessing one value for all (rev-vdW-DF2 was 50% off, and misses). The worst was four times too high, in a perfect layer that left its fragments no free site, and 3 more layers gave no value. The 10 chances that a precursor reacts at a collision were 4.2 decades off, too high in 8, which misses, and is no better than guessing one value for all (rev-vdW-DF2 was 4.0 decades off, too high in 8, and misses). About half of those references are our estimates from the dose that saturates a face, whereas the calculation is for its best site. The 12 chances that H₂ or CH₄ reacts at a collision with a metal were 1.6 decades off, too high in 12, which passes (rev-vdW-DF2 was 1.0 decades off, too high in 10, and passes). The 43 full layers' densities were 27% off, which misses. On metals the outcome was right for 42 of 43 molecules that react on heating, and 18 of 27 that leave whole, which misses. Another 5 of its slowest cases hadn't ended. No rate was checked for a precursor of Mo, Ru or Hf, on a native oxide, or for any precursor on a layer.", "definitions": "Energies are electronic ones, in eV, with no zero-point term. A binding energy, a top and a reaction energy count from the surface and the molecule apart, and are negative where they lie lower. A reaction's top is its highest saddle, or what stands in for one, and its products may lie higher still. Its barrier is that top above the whole molecule's bound state, as it's given. No barrier was searched between that state and the gas or a path's start, so the desorption barrier is taken as the binding's size. A reaction's values are those of the site where its path was followed, and its product may lie lower at another. A table of the fastest reaction's rates takes each method's own fastest at each temperature. A star marks what is bound to the surface, and ·H a molecule or ligand that has taken up a hydrogen.", "rates": {"about": "Rates are by transition-state theory, from each named method's energies on r²SCAN+rVV10's structures, with a value for each temperature. The spread is the range of the methods' logarithms. rev-vdW-DF2 and optB88-vdW are close kin, so their agreement shows little. Gases are ideal, with their translation, rigid rotation, symmetry number and spin. Calculated vibrations are r²SCAN+rVV10's harmonic ones, of the whole molecule and of the surface's light atoms that it engages. A small imaginary one counts as real, and any under 50 cm⁻¹ is raised to that. Estimated vibrations come from a rule of ours, which turns a gas's rigid motions into soft vibrations and is fitted to calculated ones, so their prefactors are only typical ones. On 919 calculated states, most of them outside that fit, it misses the free energy's thermal part by 12% on average (about 13-fold in a rate at 280 °C), and by far more with bulky ligands, so it's shifted to match a like calculated state where there is one. Where H₂ meets a precursor's fragment, the estimate for a top or an added product is instead the median of the like calculated ones, which misses those by 7% on average. Every site is taken to cover 0.2 nm², to match the calculated one, to ignore its neighbours and to trap each molecule that strikes it while it's empty. Desorption follows from that by detailed balance. “At once” marks a constant over kT/h, about 10¹³ s⁻¹, where this theory fails and no spread is given. A reaction's rate is how fast an unreacted site is converted for good, if that were its only reaction. A product can fall back until its by-product leaves, or until a further step uses it up, which is assumed to take a second. Only the time that a site spends unreacted is counted, so a rate can exceed that step's. An H atom that splits off an arriving molecule on a metal is assumed not to return. The rate includes the wait for a molecule, so it can't exceed the collisions, and methods that all reach that limit may still differ on the barrier. Tunnelling, other conformers and a weakly bound molecule's free gliding are left out, so the spread isn't the whole error. These are single steps on an ideal face, and not rates of growth.", "celsius": [150, 250, 350], "pressures_Pa": {"precursor": 10, "co-reactant": 100}}, "surfaces": {"Mo(110)": {"is": "bare Mo(110)", "work_function_eV": {"r²SCAN+rVV10": 4.75}}, "TiO₂": {"is": "amorphous TiO₂ with 4.1 OH per nm²", "note": "This is one patch of 1.5 nm² of one glass, whose sites differ from each other and from other patches'. It has a hollow about 5 Å deep. In r²SCAN+rVV10 its three water molecules gain 1.35, 1.05 and 0.44 eV in turn, so the last is too weakly bound to stay even in moist air, and the second would probably desorb in a hot, dry reactor.", "slab's_band_edges_from_the_vacuum_eV": {"r²SCAN+rVV10": {"highest_filled": -7.82, "lowest_empty": -4.6}, "HSE06-D3(BJ)": {"highest_filled": -8.55, "lowest_empty": -4.15}}}}, "precursor_on_the_clean_surfaces": {"Mo(110)": {"cell": "1.54 nm², 88 atoms before the gas, 3×3 k-points and 540 eV", "doubts": ["Some of these results are doubtful; see the notes after them."], "whole_molecule": {"held_by": "3 bonds between its Mo and the face's Mo, 7 bonds between its O and the face's Mo and 4 bonds between its C and the face's Mo", "shortest_distances_Å": {"its Mo to the face's Mo": 2.65, "its O to the face's Mo": 2.0, "its C to the face's Mo": 2.25}, "its_most_stretched_bond": "Mo–O, by 22%", "bader_charge_of_the_bound_molecule_e": -2.66, "binding_energy_eV": {"r²SCAN+rVV10": -6.31, "rev-vdW-DF2": -5.73, "optB88-vdW": -5.69, "spread": "0.62 eV (10%)"}, "vibrations": "calculated", "desorption": {"log10_prefactor_per_second_at_250_C": 22.5, "log10_rate_constant_per_second": {"r²SCAN+rVV10": [-52.9, -38.5, -28.7], "rev-vdW-DF2": [-46.1, -32.9, -24.1], "optB88-vdW": [-45.5, -32.5, -23.7], "spread": [7.4, 6.0, 5.0]}}}, "fastest_reaction_by_r²SCAN+rVV10_at_250_C": {"equation": "MoO₂(acac)₂ → C₁₀H₁₃MoO₆* + H*, by C–H scission", "doubts": ["Some of these results are doubtful; see the notes after them."], "sort": "scission of one of its C–H bonds", "lengths_at_its_top_Å": {"C–H, parting": 1.47}, "bader_charge_of_the_gas's_atoms_at_its_end_e": -3.12, "barrier_eV": "Its top lies below the bound state that is given.", "reaction_energy_eV": {"r²SCAN+rVV10": -7.45, "rev-vdW-DF2": -6.67, "optB88-vdW": -6.62, "spread": "0.83 eV (11%)"}, "vibrations": "calculated", "notes_on_the_results": {"doubts": ["Its reaction energy is that of a lower form of the product, to which no way was calculated."]}}, "log10_rate_of_the_fastest_reaction_per_site_per_second": {"r²SCAN+rVV10": [4.2, 4.1, 4.1], "rev-vdW-DF2": [4.2, 4.1, 4.1], "optB88-vdW": [4.2, 4.1, 4.1], "spread": [0.0, 0.0, 0.0]}, "other_reactions": [{"equation": "MoO₂(acac)₂ → MoO(acac)₂* + O*", "doubts": ["Some of these results are doubtful; see the notes after them."], "r²SCAN+rVV10": {"reaction_energy_eV": -7.48}, "notes_on_the_results": {"doubts": ["Another proposed path, which might be lower, came to nothing in DFT.", "Its top has no imaginary vibration among the atoms that were moved, so it's very flat, or needs more of the face to move.", "One of its bonds parts where no saddle was located, so its saddle is that of another stage.", "In its product's settled form a further bond (Mo–O) is 33% longer than in the gas, and so has all but parted.", "Its reaction energy is that of a lower form of the product, to which no way was calculated."]}}], "notes_on_the_results": {"doubts": ["The bound molecule has a bond far longer than in the gas (Mo–O, by 22%), so it's only loosely called whole.", "One of its paths starts from a minimum at about -6.7 eV in r²SCAN+rVV10, which lies below the bound molecule but wasn't counted as whole. A molecule that settles there is held more firmly, and may face higher barriers, than is given."]}}, "TiO₂": {"cell": "1.46 nm², 117 atoms before the gas, 1×1 k-points and 540 eV", "doubts": ["Some of these results are doubtful; see the notes after them."], "whole_molecule": {"held_by": "1 bond between its O and the face's Ti and 2 hydrogen bonds between its O and the face's H", "shortest_distances_Å": {"its O to the face's Ti": 2.19, "its O to the face's H": 1.89}, "bader_charge_of_the_bound_molecule_e": 0.07, "binding_energy_eV": {"r²SCAN+rVV10": -1.78, "rev-vdW-DF2": -1.52, "optB88-vdW": -1.87, "HSE06-D3(BJ)": -1.94, "ωB97M-V": -1.71, "spread": "0.42 eV (24%)"}, "vibrations": "calculated", "desorption": {"log10_prefactor_per_second_at_250_C": 20.6, "log10_rate_constant_per_second": {"r²SCAN+rVV10": [0.5, 4.3, 6.9], "rev-vdW-DF2": [3.7, 6.9, 9.1], "optB88-vdW": [-0.6, 3.5, 6.2], "HSE06-D3(BJ)": [-1.3, 2.9, 5.7], "ωB97M-V": [1.4, 5.1, 7.5], "spread": [5.0, 4.0, 3.4]}}}, "fastest_reaction_by_r²SCAN+rVV10_at_250_C": {"equation": "O–H* + MoO₂(acac)₂ → O–MoO₂(acac)* + Hacac", "doubts": ["Some of these results are doubtful; see the notes after them."], "sort": "exchange of its acac with the face's O–H", "lengths_at_its_top_Å": {"O–H, parting": 0.97, "H–O, forming": 1.76, "Mo–O, forming": 3.31}, "barrier_eV": {"r²SCAN+rVV10": 0.88, "rev-vdW-DF2": 0.83, "optB88-vdW": 0.84, "HSE06-D3(BJ)": 0.86, "ωB97M-V": 0.88, "spread": "0.05 eV (6%)"}, "reaction_energy_with_the_by_product_in_the_gas_eV": {"r²SCAN+rVV10": -0.73, "rev-vdW-DF2": -0.61, "optB88-vdW": -0.77, "HSE06-D3(BJ)": -1.02, "ωB97M-V": -0.6, "spread": "0.42 eV (58%)"}, "the_same_with_the_product_settled_to_a_lower_form_which_the_rates_do_not_use_eV": {"r²SCAN+rVV10": -1.31, "rev-vdW-DF2": -1.16, "optB88-vdW": -1.33, "HSE06-D3(BJ)": -1.48, "ωB97M-V": -1.17, "spread": "0.32 eV (24%)"}, "desorption_barrier_of_the_by_product_eV": {"r²SCAN+rVV10": 0.91, "rev-vdW-DF2": 0.78, "optB88-vdW": 1.04, "HSE06-D3(BJ)": 0.77, "ωB97M-V": 0.95, "spread": "0.27 eV (30%)"}, "vibrations": "calculated and estimated", "log10_prefactor_per_second_at_250_C": 12.9, "notes_on_the_results": {"doubts": ["Another proposed path, which might be lower, came to nothing in DFT.", "Its saddle is very loose, or another motion's."]}}, "log10_rate_of_the_fastest_reaction_per_site_per_second": {"r²SCAN+rVV10": [2.7, 3.8, 3.0], "rev-vdW-DF2": [3.0, 2.2, 1.3], "optB88-vdW": [3.0, 4.0, 3.8], "HSE06-D3(BJ)": [2.8, 4.0, 3.9], "ωB97M-V": [3.4, 3.5, 2.4], "spread": [0.7, 1.8, 2.6]}, "other_reactions": [{"equation": "MoO₂(acac)₂ → MoO₂(acac)* + acac*", "doubts": ["Some of these results are doubtful; see the notes after them."], "r²SCAN+rVV10": {"reaction_energy_eV": -2.12}, "notes_on_the_results": {"doubts": ["At 250 °C its product mostly falls back.", "Its saddle is DFT's version of a proposed path's top, and wasn't joined to the reactants and the product, so a higher one may lie on the way.", "On its path the molecule comes near its periodic image, so the values include that contact."]}}, {"equation": "O–H* + MoO₂(acac)₂ → O–MoO(OH)(acac)₂*", "doubts": ["Some of these results are doubtful; see the notes after them."], "r²SCAN+rVV10": {"reaction_energy_eV": -1.28}, "notes_on_the_results": {"doubts": ["At 250 °C its product mostly falls back.", "A stretch of its way has no located saddle, and a higher one may lie there.", "A path with a saddle 0.24 eV lower was passed over, for its poorer product or its other stages."]}}], "notes_on_the_results": {"doubts": ["The lowest pose, at -1.94 eV in r²SCAN+rVV10, has one of the molecule's own bonds open. It isn't taken as the bound molecule, as a reaction's path opens such a bond on its way. That can be easy, and a molecule that settles in that pose is held more firmly, and may face higher barriers, than is given.", "D3's coefficients for Mo switch near these structures, by a step of about 0.13 eV for each such atom, so HSE06-D3(BJ)'s values are less sure."]}}}, "co_reactant_on_the_clean_surface": {"Mo(110)": {"cell": "1.12 nm², 64 atoms before the gas, 3×3 k-points and 510 eV", "whole_molecule": {"held_by": "2 bonds between its H and the face's Mo", "shortest_distances_Å": {"its H to the face's Mo": 1.88}, "its_most_stretched_bond": "H–H, by 17%", "bader_charge_of_the_bound_molecule_e": -0.17, "binding_energy_eV": {"r²SCAN+rVV10": -0.5, "rev-vdW-DF2": -0.4, "optB88-vdW": -0.35, "spread": "0.15 eV (30%)"}, "vibrations": "calculated", "desorption": {"log10_prefactor_per_second_at_250_C": 14.5, "log10_rate_constant_per_second": {"r²SCAN+rVV10": [9.2, 10.2, 10.9], "rev-vdW-DF2": [10.3, 11.1, 11.7], "optB88-vdW": [10.9, 11.6, 12.1], "spread": [1.7, 1.4, 1.2]}}}, "fastest_reaction_by_r²SCAN+rVV10_at_250_C": {"equation": "H₂ → H* + H*", "sort": "scission of its H–H bond", "lengths_at_its_top_Å": {"H–H, parting": 1.06}, "bader_charge_of_the_gas's_atoms_at_its_end_e": -0.98, "barrier_eV": {"r²SCAN+rVV10": 0.05, "rev-vdW-DF2": 0.07, "optB88-vdW": 0.08, "spread": "0.03 eV"}, "top_eV": {"r²SCAN+rVV10": -0.45, "rev-vdW-DF2": -0.34, "optB88-vdW": -0.27, "spread": "0.18 eV (40%)"}, "reaction_energy_eV": {"r²SCAN+rVV10": -1.62, "rev-vdW-DF2": -1.41, "optB88-vdW": -1.33, "spread": "0.29 eV (18%)"}, "vibrations": "calculated"}, "log10_rate_of_the_fastest_reaction_per_site_per_second": {"r²SCAN+rVV10": [6.3, 6.2, 6.2], "rev-vdW-DF2": [6.3, 6.2, 6.1], "optB88-vdW": [6.2, 6.2, 6.1], "spread": [0.1, 0.0, 0.1]}}}, "co_reactant_on_what_the_precursor_leaves_at_250_C": {"TiO₂": {"the_fragment": "It's the product of O–H* + MoO₂(acac)₂ → O–MoO₂(acac)* + Hacac. The fragment is taken as given. By r²SCAN+rVV10 at 250 °C and 10 Pa it forms at 10^3.8 s⁻¹ for each site. That first reaction has doubts of its own. ·H₂ marks a ligand that has taken up two hydrogens. An atom that is called the face's may be the fragment's.", "cell": "1.46 nm², 133 atoms before the gas, 1×1 k-points and 540 eV", "doubts": ["Some of these results are doubtful; see the notes after them."], "whole_molecule": {"held_by": "no bond or hydrogen bond, going by distances", "shortest_distances_Å": {"its H to the face's Ti": 2.63}, "bader_charge_of_the_bound_molecule_e": 0.01, "binding_energy_eV": {"r²SCAN+rVV10": -0.13, "rev-vdW-DF2": -0.09, "optB88-vdW": -0.13, "HSE06-D3(BJ)": -0.15, "ωB97M-V": -0.14, "spread": "0.06 eV (46%)"}, "vibrations": "calculated", "desorption": {"log10_rate_constant_per_second": {"r²SCAN+rVV10": ["at once", "at once", "at once"], "rev-vdW-DF2": ["at once", "at once", "at once"], "optB88-vdW": ["at once", "at once", "at once"], "HSE06-D3(BJ)": ["at once", "at once", "at once"], "ωB97M-V": ["at once", "at once", "at once"]}}}, "fastest_reaction_by_r²SCAN+rVV10_at_250_C": {"equation": "MoO₂(acac)* + H₂ → MoHO₂* + Hacac", "doubts": ["Some of these results are doubtful; see the notes after them."], "sort": "transfer of its hydrogen to the fragment's acac", "lengths_at_its_top_Å": {"H–H, parting": 0.85, "H–O, forming": 1.46, "Mo–H, forming": 1.97}, "barrier_eV": {"r²SCAN+rVV10": 1.62, "rev-vdW-DF2": 1.53, "optB88-vdW": 1.6, "HSE06-D3(BJ)": 1.55, "ωB97M-V": 1.75, "spread": "0.22 eV (14%)"}, "top_eV": {"r²SCAN+rVV10": 1.49, "rev-vdW-DF2": 1.43, "optB88-vdW": 1.47, "HSE06-D3(BJ)": 1.4, "ωB97M-V": 1.61, "spread": "0.21 eV (14%)"}, "reaction_energy_with_the_by_product_in_the_gas_eV": {"r²SCAN+rVV10": 2.08, "rev-vdW-DF2": 1.89, "optB88-vdW": 2.16, "HSE06-D3(BJ)": 1.88, "ωB97M-V": 1.86, "spread": "0.30 eV (14%)"}, "desorption_barrier_of_the_by_product_eV": {"r²SCAN+rVV10": 1.38, "rev-vdW-DF2": 1.2, "optB88-vdW": 1.44, "HSE06-D3(BJ)": 1.41, "ωB97M-V": 1.36, "spread": "0.24 eV (17%)"}, "vibrations": "calculated", "log10_prefactor_per_second_at_250_C": 11.8, "notes_on_the_results": {"doubts": ["A stretch of its way has no located saddle, and a higher one may lie there."]}}, "log10_rate_of_the_fastest_reaction_per_site_per_second": {"r²SCAN+rVV10": [-16.2, -11.5, -8.6], "rev-vdW-DF2": [-14.1, -10.3, -7.9], "optB88-vdW": [-17.1, -12.2, -9.0], "HSE06-D3(BJ)": [-13.9, -10.1, -7.7], "ωB97M-V": [-15.7, -11.9, -9.3], "spread": [3.2, 2.1, 1.6]}, "other_reactions": [{"equation": "MoO₂(acac)* + H₂ → MoHO(OH)(acac)*", "doubts": ["Some of these results are doubtful; see the notes after them."], "r²SCAN+rVV10": {"top_eV": 1.84, "reaction_energy_eV": 0.8}, "notes_on_the_results": {"doubts": ["At 250 °C its product mostly falls back.", "Its reaction energy is that of a lower form of the product, to which no way was calculated."]}}, {"equation": "MoO₂(acac)* + H₂ → (MoO₂(acac)·H₂)*, with its H–H bond parted", "doubts": ["Some of these results are doubtful; see the notes after them."], "r²SCAN+rVV10": {"top_eV": 1.97, "reaction_energy_eV": -0.17}, "notes_on_the_results": {"doubts": ["Its reaction energy is that of a lower form of the product, to which no way was calculated."]}}], "notes_on_the_results": {"doubts": ["D3's coefficients for Mo switch near these structures, by a step of about 0.09 eV for each such atom, so HSE06-D3(BJ)'s values are less sure."]}}}, "comparison": {"about": "These are calculated steps on ideal slabs, and no forecast of whether or where a film grows, even where the methods agree. A rule that we built on such steps called 22 of 50 published cases of selective deposition rightly (44%), where always saying “no selectivity” gets 25. What follows comes from the same states as the rates above. The precursor's uptake is how often an empty site gains it for at least a second. Where the bound molecule stays that long, every collision is assumed to count, less any that a calculated saddle before that state turns back. Otherwise it's the collisions times the chance of its likeliest reaction that leaves its central atom there. It has a range where a product can fall back or carry that atom off, or where the whole molecule, if it ignored its neighbours, would fill most sites but leaves within a second, as the further step that uses that state up takes a second or no time. Where r²SCAN+rVV10 has a by-product leave within that second, its calculated exit is the further step, and gives no range.", "log10_of_the_precursor's_uptake_on_Mo(110)_over_that_on_TiO₂": {"r²SCAN+rVV10": [0.0, 0.2, 1.1], "rev-vdW-DF2": [0.6, 1.9, 2.8], "optB88-vdW": [0.0, 0.0, 0.3], "spread": [0.6, 1.9, 2.5]}, "at_250_C": "By r²SCAN+rVV10, on Mo(110) the precursor binds by 6.3 eV and stays, and is assumed to be taken up at every collision, which is an upper limit, as any barrier on its way in is left out. On Mo(110) its bound state already has a bond far longer than in the gas, and so is partly reacted. On TiO₂ the precursor is taken up by reacting (O–H* + MoO₂(acac)₂ → O–MoO₂(acac)* + Hacac), at about 10^4 s⁻¹. Its calculated uptake is within tenfold on the two by r²SCAN+rVV10 and optB88-vdW, but at least tenfold faster on Mo(110) by rev-vdW-DF2. It's over 1 s⁻¹ on both by all 3 methods."}, "run_times": {"about": "Measured hours of all the calculations that this pair draws on, most of which other records share. A card is a GPU.", "programs": ["dft", "dft", "PET-MAD-S 1.6.0", "dft-python", "simple-dftd3 1.7"], "r²SCAN+rVV10": {"core_hours": 1361.78}, "rev-vdW-DF2": {"core_hours": 108.92}, "optB88-vdW": {"core_hours": 108.76}, "HSE06-D3(BJ)": {"core_hours": 100.06, "card_hours": 0.01}, "ωB97M-V": {"core_hours": 381.85, "card_hours": 0.01}, "searches, and other runs": {"core_hours": 483.46, "card_hours": 0.22}}}